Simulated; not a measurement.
{"formula": "Fr2Al2Sb2O7", "space_group": "P-3m1", "property": "spin–orbit splittings at the band edges", "method": {"name": "r²SCAN with spin–orbit coupling", "program": "dft", "known_error": "In our tests on 11 semiconductors with no atom heavier than tellurium, r²SCAN's split-off energies were typically 5% under the measured ones (in Carrier and Wei, arXiv:cond-mat/0403409), while its gaps are usually too narrow, and its spin splittings have had only one test against measurement (Sakano et al., arXiv:1205.3005)."}, "notes": ["The bands, and so the gap, were made self-consistent with spin–orbit coupling, with no atom moved.", "The crystal has an inversion, which with time reversal keeps every level twofold, so no band's spins are split.", "Coordinates of k are in the reciprocal axes of the conventional cell.", "The remaining notes are on the crystal's structure and ground state.", "Nearly all the compounds of Fr from which the hull is built are copies of like elements' compounds, so a missing competing phase is likelier than usual.", "The gap in r²SCAN is typically 20 to 30% too narrow, by our tests."], "structure": {"cell": {"a": 5.739, "c": 9.33}, "sites": [["Fr", "2d", "1/3", "2/3", 0.3953], ["Al", "2c", 0, 0, 0.1829], ["Sb", "2d", "1/3", "2/3", 0.8592], ["O", "1a", 0, 0, 0], ["O", "6i", 0.1668, 0.8332, 0.7473]], "relaxed_in": "r²SCAN", "starting_structure": "a guess, made by putting other elements into another crystal's structure, with its cell estimated from like compounds, by learned potentials and a fit to DFT's volumes"}, "values": {"r²SCAN_gap_without_the_coupling_eV": 4.06, "r²SCAN_gap_with_the_coupling_eV": 4.04, "valence_top_at": "near k = (0.23, 0.23, 0.5)", "conduction_bottom_at": "K", "valence_spin_splitting_meV": 0, "valence_spin_splitting_coefficient_α_eV_Å": 0, "conduction_spin_splitting_meV": 0, "conduction_spin_splitting_coefficient_α_eV_Å": 0}, "ground_state": {"method": "r²SCAN", "program": "dft", "energy_above_hull_meV_per_atom": 0, "magnetic_order": "none"}, "notes_on_the_results": {"notes": ["Without the coupling, neither edge is a threefold level that lies clear of the other bands, so no split-off energy is given."]}, "run_times": {"this_property": ["r²SCAN+SOC single point with band energies (13 atoms, 48 k-points, with a search for the band edges over many further k-points): 3.1 min on 16 vCPUs (Intel Xeon)."]}}